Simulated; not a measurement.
{"fragment": "flake-C10", "formula": "C10", "abbreviations": {"flake-C10": "two fused rings of six bare carbon atoms, C10"}, "face": "Ru(0001)", "about": "Part of a survey of atoms and small clusters of C, B, Si and P, some with N or O, which a precursor or co-reactant might leave in the thermal atomic layer deposition of Ru on itself. The slab was cut from the crystal at rev-vdW-DF2's lattice (a = 2.711, c = 4.276 Å), and is 6.4 Å thick, with its lowest 50% of atoms held. In rev-vdW-DF2's tests of this slab with Cl, CO and an adatom, a finer k-mesh than the energies' moved an energy of adsorption by up to 0.01 eV (0.5%), a wider cell (where the site was the same) by 0.01 eV (0.6%), and more held layers by 0.07 eV (3.3%), where the percentages are of those energies' mean size.", "method": "Plane-wave PAW DFT. rev-vdW-DF2 made the structures and vibrations, from starts that learned potentials proposed, and r²SCAN+rVV10, optB88-vdW and RPBE are single points on those structures. optB88-vdW is close kin to rev-vdW-DF2, so their agreement shows little, and RPBE has no dispersion, so it binds large fragments too weakly. A star marks what is adsorbed. Each fragment is alone in its cell on a clean face, where a film that grows is crowded and rough. Energies are electronic, with no zero-point energy unless they say so. The slab is Ru100, with its lowest 50 atoms held, in a cell of 1.59 nm² by 22.5 Å, with a dipole correction. Its k-mesh is 2×2 shifted for structures and 3×3 shifted for energies, which are extrapolated from a Gaussian smearing of 0.2 eV. Each energy had a search for lower electronic states. rev-vdW-DF2's also tested for a magnet, and the other methods have spin only where it found one. Free molecules and solids were relaxed in rev-vdW-DF2 too, in cells and meshes of their own, and each method has one cutoff for them and the slab. Atoms count as bonded within 1.22 times the sum of their covalent radii plus 0.1 Å, and hollows of different stacking aren't told apart. Wavenumbers are with the slab held still, so by the reduced mass the stretch of a bond to one of its atoms is too low, by up to about half where that atom is much the lighter.", "search": "The learned potential PET-MAD relaxed 112 starts, which were made by docking it at random sites. It then tried 96 changes to the lowest. Another learned potential relaxed 144 more starts. DFT relaxed 2 of the proposed structures.", "known_errors": ["Against 9 binding energies of H, O and small molecules on Ru, Rh and Ir, derived from measurements, the mean absolute error was 0.33 eV (29% of the mean size) in rev-vdW-DF2, 0.49 (43%) in r²SCAN+rVV10, 0.33 (29%) in optB88-vdW and 0.29 (25%) in RPBE. In rev-vdW-DF2, all of them were too strong. RPBE's error is mostly that of NH₃ and two alkanes, which it binds too weakly or not at all. In rev-vdW-DF2, 7 differences between them of over 0.2 eV (0.61 on average) were 25% off, and 100% had the right sign. So rev-vdW-DF2 missed our pass mark (0.2 eV and 25%, with differences under 50% off and 85% right in sign). Trends between faces are barely tested. No measured case had a halogen, a precursor or a large ligand, or was on Mo or a compound.", "No measured case had B, Si, P, a bare cluster or a C–C scission, and the error in an energy of formation grows with each atom.", "A random 75 early fragments were searched again, about three times as hard and from another seed. In rev-vdW-DF2 that found a state over 0.1 eV lower (3% of a mean formation energy) in 6 of them, by at most 0.8 eV. The larger ones among them had had about 50 to 65 starts on PET-MAD, where later ones have 112."], "first_starts_that_became_something_else_on_PET-MAD": {"cyclo[C(C)C(CCC)CCCC]*": 4, "cyclo[C(C)C(CC)CCCC]* + C*": 1, "[C][C]1[C][C][C]2[C][C][C][C][C]12*": 1, "[C]1[C][C]2[C][C][C][C]3[C]([C]1)[C]23*": 1}, "formation_energy_eV": {"reaction": "10 CH4(g) → flake-C10* + 20 H2(g)", "rev-vdW-DF2": 16.24, "r²SCAN+rVV10": 17.96, "optB88-vdW": 16.66, "RPBE": 19.67, "range": "3.43 eV, 19% of their mean size (1.72 eV without RPBE)", "signs": "agree"}, "formation_energy_per_atom_eV": {"rev-vdW-DF2": 1.62, "r²SCAN+rVV10": 1.8, "optB88-vdW": 1.67, "RPBE": 1.97}, "in_rev-vdW-DF2": {"bonded": "C to 2 Ru (×8); C to 1 Ru (×2)", "bonds_to_the_slab_Å": {"C1–Ru(s)": [2.11, 2.15], "C2–Ru(s)": [2.02, 2.21], "C3–Ru(s)": [1.99, 2.35], "C4–Ru(s)": [2.47], "C5–Ru(s)": [2.13, 2.24], "C6–Ru(s)": [2.12, 2.13], "C7–Ru(s)": [2.04, 2.2], "C8–Ru(s)": [1.99, 2.34], "C9–Ru(s)": [2.33], "C10–Ru(s)": [2.12, 2.26]}, "own_bonds_Å": {"C1–C2": 1.46, "C2–C3": 1.42, "C3–C4": 1.45, "C4–C5": 1.5, "C5–C6": 1.46, "C6–C7": 1.45, "C7–C8": 1.42, "C4–C9": 1.52, "C8–C9": 1.46, "C1–C10": 1.45, "C9–C10": 1.49}, "bader_charge_e": -2.03, "bader_charges_e": {"C1": -0.23, "C2": -0.23, "C3": -0.23, "C4": -0.05, "C5": -0.27, "C6": -0.23, "C7": -0.23, "C8": -0.24, "C9": -0.06, "C10": -0.25}, "work_function_eV": {"clean": 5.29, "with_it": 5.3}, "d_band_centre_of_the_bonded_atoms_when_clean_eV": -1.46, "largest_move_of_a_slab_atom_Å": 0.22, "wavenumbers_cm-1": "189 217 221 348 404 412 432 462 479 515 521 536 557 589 615 630 657 717 748 831 921 958 967 998 1035 1103 1115 1165 1259 1272", "poses_and_their_eV_above_it_on_the_structures_mesh": [["C to 2 Ru (×8); C to 1 Ru (×2)", 0.0], ["C to 2 Ru (×8); C to 1 Ru (×2)", 0.29]], "structure_Å": "C1 0.00 0.00 1.73; C2 0.89 1.15 1.65; C3 0.44 2.50 1.68; C4 -0.91 2.90 2.02; C5 -1.37 4.31 1.76; C6 -2.80 4.60 1.71; C7 -3.68 3.45 1.65; C8 -3.19 2.11 1.66; C9 -1.84 1.70 2.01; C10 -1.42 0.27 1.83; Ru(s) 0.63 -1.22 0.13; Ru(s) -0.66 1.19 0.07; Ru(s) 2.10 1.06 0.03; Ru(s) 0.73 3.58 0.04; Ru(s) -2.23 3.46 0.00; Ru(s) -0.72 5.74 0.17; Ru(s) -3.44 5.88 0.14; Ru(s) -4.94 3.48 0.05; Ru(s) -3.67 1.09 0.02; Ru(s) -2.14 -1.10 0.18"}, "run_times": ["a search for a fragment's poses with the learned potential PET-MAD (110 atoms): 642 s on 16 vCPUs (AMD EPYC).", "relaxations with a learned potential, and not DFT (110 atoms): 18 s on one shared H100.", "rev-vdW-DF2 relaxation of a slab, 3 runs (100 to 110 atoms): 82 to 434 s each on 16 vCPUs (AMD EPYC, Intel Xeon).", "rev-vdW-DF2 single point on a slab, with a search for lower electronic states, 3 runs (100 to 110 atoms): 38 to 819 s each on 16 vCPUs (AMD EPYC, Intel Xeon).", "r²SCAN+rVV10 single point on a slab, with a search for lower electronic states, 2 runs (100 to 110 atoms): 295 to 305 s each on 16 vCPUs (AMD EPYC).", "optB88-vdW single point on a slab, with a search for lower electronic states, 2 runs (100 to 110 atoms): 97 to 149 s each on 16 vCPUs (AMD EPYC).", "RPBE single point on a slab, with a search for lower electronic states, 2 runs (100 to 110 atoms): 71 to 123 s each on 16 vCPUs (AMD EPYC, Intel Xeon).", "rev-vdW-DF2 force constants of an adsorbate by finite differences in the DFT code, 2 runs (110 atoms): 1,314 to 1,915 s each on 16 vCPUs (Intel Xeon)."]}